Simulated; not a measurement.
{"formula": "MgNiCo3O8", "space_group": "R-3m", "property": "band gap", "method": {"name": "HSE06, without phonons or spin–orbit coupling", "program": "dft", "known_error": "In our tests on 44 magnetic insulators of 3d metals, HSE06 missed the measured gap, mostly an edge of absorption, by 0.7 eV on average, and was usually too wide."}, "notes": ["The least direct gap is taken within one spin.", "Coordinates of k are in the reciprocal axes of the conventional cell.", "The remaining notes are on the crystal's structure and ground state.", "r²SCAN+U can choose the wrong magnetic order, or give one to a crystal that really has none."], "caution": "The crystal's structure or ground state is in some doubt; see the notes after the results.", "values": {"band_gap_eV": 2.05, "gap_type": "indirect", "valence_top_at": "zone-boundary point k = (0, 0.5, 1)", "conduction_bottom_at": "zone-boundary point k = (0.5, 0, 0.5)", "least_direct_gap_eV": 2.1, "least_direct_gap_at": "zone-boundary point k = (0, 0.5, 1)", "sizes_of_the_largest_moments_within_atomic_spheres_μB": {"Ni": 1.69, "Co": 1.06, "O": 0.13}}, "structure": {"cell": {"a": 5.692, "c": 14.594}, "sites": [["Mg", "3a", 0, 0, 0], ["Ni", "3b", 0, 0, 0.5], ["Co", "9d", 0.5, 0, 0.5], ["O", "6c", 0, 0, 0.2326], ["O", "18h", 0.1538, 0.8462, 0.0988]], "relaxed_in": "r²SCAN+U (U = 2.4 eV on Ni and 2.3 eV on Co)", "starting_structure": "a calculated one from the Materials Project"}, "ground_state": {"method": "r²SCAN+U", "program": "dft", "energy_above_hull_meV_per_atom": 107, "band_gap_eV": 1.12, "magnetic_order": "ferrimagnetic", "kind_of_order_is_decided_in_this_method": false}, "notes_on_the_results": {"notes": ["Both edges belong to the minority spin.", "The remaining notes are on the crystal's structure and ground state.", "Another structure of this formula, one from the Materials Project in space group R3m, lies 28 meV per atom below the crystal.", "The magnetic order is undecided, since the lowest states are too close to rank with confidence."]}, "run_times": {"this_property": ["HSE06 single point with band energies (13 atoms, 4×4×4 k-mesh, bands at 3 k-points, spin-polarised): 43 s on 16 vCPUs (AMD EPYC)."]}}